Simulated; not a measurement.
{"title": "Selective deposition: binding and first reactions of AlMe₃ [trimethylaluminium] on amorphous Si₃N₄ with 4.3 NH₂ and 4.3 NH per nm²", "notation": "A star marks what is bound to the surface. Me is methyl.", "series": [{"series": "Selective deposition: AlMe₃ [trimethylaluminium] on each surface", "what_changes": "the surface"}, {"series": "Selective deposition: each precursor on amorphous Si₃N₄ with 4.3 NH₂ and 4.3 NH per nm²", "what_changes": "the precursor"}], "method": {"slab": "The slab was cut from a glass that learned NEP potentials quenched from the melt, and that r²SCAN+rVV10 relaxed to zero stress. Its lower part is held, and the cut bonds there are capped with H. The learned PET-MAD-S 1.6 annealed both the glass and the slab's top, and r²SCAN+rVV10 then chose among several forms. For this record DFT relaxed all but the 39 held atoms of the slab's 105 (Si₃₁N₄₆H₂₈), in a periodic cell of 10.73 by 10.87 Å at 87° (1.16 nm²) that is 30 Å high.", "dft": "Plane-wave PAW DFT, with a cutoff of 510 eV (around which the plane waves fade out), the Γ point alone, Gaussian smearing of 0.01 eV and a dipole correction. Each gas is one molecule in a box, at the same cutoff. Structures were converged on r²SCAN+rVV10's own forces, to 0.03 eV/Å unless a doubt says otherwise, by our optimiser, in which a learned potential only chooses the next point. Each energy is then a single point with a search for lower electronic states, magnetic ones included. The values in HSE06-D3(BJ), optB88-vdW, rev-vdW-DF2 and ωB97M-V are such single points on r²SCAN+rVV10's structures, and not those methods' own minima or saddles.", "search_for_poses": "Poses of the whole molecule were proposed by the learned potential PET-MAD-S 1.6.0 and another learned potential, from 240 starts and by brief heating. DFT relaxed 6 of the lowest. The bound state is the lowest that stayed whole, of those and of the reactions' own starts, and a lower one may exist.", "search_for_reactions": "The sorts of reaction were chosen by rule, from the molecule's groups and the face's sites. Each was searched with the potential PET-MAD (PET-MAD-S 1.6, learned from r²SCAN without spin), with D3(BJ) added, from many docked starts at a few sites of each kind and from the lowest poses, by climbing from half-made bonds and by driving them. A second search with a learned potential proposed further paths. DFT followed the likeliest paths of the likeliest sorts, going by their tops and by how firmly their products are held. A product is its own path's, and a lower one may lie at another site. A saddle has a negative curvature in DFT, and was followed down on both sides. No barrier was searched for between the gas, the bound state and a path's own start, unless its outcome or doubts say so. A lower path, or another reaction altogether, may exist.", "warnings": "The optimiser's points go through the program's interface for dynamics, which can warn of a trajectory's energy whenever the search jumps to an unrelated structure. A real change of electronic state at a given structure shows against its single point, and is then listed as a doubt.", "states": "All of these are r²SCAN+rVV10's, unless a key names another method. An atom's number is its place in the cell, and a bonded neighbour is any atom within about 1.3 times the sum of the covalent radii, which at a saddle can be a mere contact. Energies count from the surface before the step, with any arriving gas far away. An imaginary wavenumber is from DFT's curvature along a direction that the optimiser's model gave, so its size is a lower limit. A slab's gap and edges are those of the whole thin slab at its k-points, surface states and underside included, so they aren't the material's own. Where a molecule has no bound empty level, its LUMO is a state of its box. The dipole is the whole cell's, and is positive where its positive end is on top. Lists of vibrations hold the other atoms still, and so can give a smaller imaginary one. Positions are those of the molecule and the atoms that hold it, with the vacuum along +z."}, "known_errors": ["This method's transition states missed our check against measurements: r²SCAN+rVV10 put 18 of 19, mostly of small molecules on silicon and metals, lower against the gas than experiments do, and was off by 0.38 eV on average (76% of their mean size, or 3.7 decades in a rate at 250 °C), and rev-vdW-DF2 by 0.30 eV (59%). A second check judged r²SCAN+rVV10's mean errors by pass marks that we fixed beforehand. Its measurements are mostly of small molecules, and its desorptions mostly of weakly bound ones, near 200 K. The 55 free-energy barriers to desorption from metals were 22% off, mostly too high, which passes, but is no better than guessing one value for all (rev-vdW-DF2 was 30% off, mostly too low, and misses). Without Au and Ag r²SCAN+rVV10's error is 32%, which would miss. The 31 on bare oxides and graphite were 18% off, which passes (rev-vdW-DF2 was 29% off, and misses). The 20 prefactors of desorption were 1.5 decades off, mostly too high, which only just passes, but is no better than guessing one value for all. The 16 free-energy barriers to a first reaction on metals were 26% off, mostly too low, which misses (rev-vdW-DF2 was 26% off, mostly too low, and misses). The 14 free-energy barriers to a layer's decomposition on metals were 51% off, mostly too high, which misses, and is no better than guessing one value for all (rev-vdW-DF2 was 50% off, and misses). The worst was four times too high, in a perfect layer that left its fragments no free site, and 3 more layers gave no value. The 10 chances that a precursor reacts at a collision were 4.2 decades off, too high in 8, which misses, and is no better than guessing one value for all (rev-vdW-DF2 was 4.0 decades off, too high in 8, and misses). About half of those references are our estimates from the dose that saturates a face, whereas the calculation is for its best site. The 12 chances that H₂ or CH₄ reacts at a collision with a metal were 1.6 decades off, too high in 12, which passes (rev-vdW-DF2 was 1.0 decades off, too high in 10, and passes). The 43 full layers' densities were 27% off, which misses. On metals the outcome was right for 42 of 43 molecules that react on heating, and 18 of 27 that leave whole, which misses. Another 5 of its slowest cases hadn't ended. No rate was checked for a precursor of Mo, Ru or Hf, on a native oxide, or for any precursor on a layer.", "In r²SCAN+rVV10, 39 bound states moved by 0.02 eV on average (1% of the binding), and by 0.2 eV at most. The tops of 34 fastest reactions moved by 0.11 eV (11% of the barrier): four were lower by 0.1 to 0.5 eV, and three were higher, the worst by 0.8 and 1.2 eV. Once a slower reaction's top fell by 0.5 eV, which made it the fastest. Both searches share their potentials and their rules for sites, so they can miss the same path.", "Outside the rates, energies are electronic ones, extrapolated to no smearing, with no zero-point, thermal or entropy terms and no spin–orbit coupling. They hold for this slab and coverage, and the slab's size wasn't varied for this case.", "The face is one ideal slab, without steps, defects or impurities other than any that its description names, and it carries one such molecule in each cell.", "These are calculated steps on ideal slabs, and no forecast of whether or where a film grows, even where the methods agree. A rule that we built on such steps called 22 of 50 published cases of selective deposition rightly (44%), where always saying “no selectivity” gets 25.", "The Si₃N₄ slab isn't in its lowest form. The values here count from the slab as it was prepared, unless they say otherwise."], "doubts": ["This is one patch of 1.2 nm² of one glass, whose sites differ from each other and from other patches'. Its top has tetrahedra that share an edge, which may be unusually reactive."], "binding": {"value": {"quantity": "adsorption energy, which is negative where it binds. With its sign turned it's the barrier to desorption, if none lies in the way of adsorption", "eV": {"r²SCAN+rVV10": -1.66, "HSE06-D3(BJ)": -1.79, "optB88-vdW": -1.63, "rev-vdW-DF2": -1.47, "ωB97M-V": -1.66}, "agreement": "The slab's 5 methods with dispersion agree on the sign, and span 0.32 eV, or 19% of r²SCAN+rVV10's value."}, "relaxed_poses_above_the_lowest_in_r²SCAN+rVV10_eV": "0.00, 0.05, 0.08, 0.14, 0.19, 0.21. These are the relaxations' own energies, before any search for a lower magnetic state.", "held_by": "1 bond between its Al and the face's N", "shortest_distances_Å": {"its Al to the face's N": 2.04}, "states": {"the surface alone": {"bonded_neighbours_Å": {"N97": "H98 1.01, H99 1.01, Si63 1.72", "H99": "N97 1.01"}, "bader_charges_e": {"N97": -1.57, "H99": 0.38}, "gap_eV": {"r²SCAN+rVV10": 3.77, "HSE06-D3(BJ)": 4.4}, "band_edges_from_the_vacuum_eV": {"r²SCAN+rVV10": {"highest_filled": -4.53, "lowest_empty": -0.76}, "HSE06-D3(BJ)": {"highest_filled": -5.15, "lowest_empty": -0.75}}, "dipole_e_Å": 0.48}, "the free molecule": {"bonded_neighbours_Å": {"Al106": "C107 1.95, C111 1.95, C115 1.95"}, "bader_charges_e": {"Al106": 2.35}, "homo_lumo_gap_eV": {"r²SCAN+rVV10": 5.74, "HSE06-D3(BJ)": 6.4}}, "the bound molecule": {"bonded_neighbours_Å": {"N97": "H99 1.02, H98 1.02, Si63 1.81, Al106 2.04", "H99": "N97 1.02", "Al106": "C111 1.98, C107 1.98, C115 1.99, N97 2.04"}, "bader_charges_e": {"N97": -1.62, "H99": 0.39, "Al106": 2.41, "sum over the atoms from the gas": 0.01}, "gap_eV": {"r²SCAN+rVV10": 3.98, "HSE06-D3(BJ)": 4.8}, "dipole_e_Å": -0.12}}, "vibrations": {"method": "r²SCAN+rVV10, harmonic, with imaginary wavenumbers written as negative", "moving_atoms": "C3H11AlN", "zero_point_energy_less_the_reactants_eV": 0.12, "wavenumbers_per_cm": [3466, 3387, 3082, 3058, 3056, 3053, 3040, 3039, 2977, 2975, 2974, 1554, 1485, 1469, 1453, 1448, 1441, 1437, 1212, 1191, 1180, 1027, 1022, 731, 723, 708, 647, 631, 620, 592, 564, 545, 532, 517, 414, 334, 242, 204, 182, 173, 156, 141, 132, 127, 116, 91, 53, 46]}, "positions_Å": "Si63 1.45 4.24 12.34; N97 1.46 5.01 13.98; H98 1.24 6.00 13.84; H99 0.66 4.64 14.50; Al106 2.86 5.03 15.47; C107 1.77 5.97 16.83; H108 2.30 6.05 17.78; H109 0.83 5.45 17.06; H110 1.49 6.99 16.55; C111 4.41 6.07 14.82; H112 4.17 7.12 14.59; H113 4.90 5.65 13.93; H114 5.15 6.07 15.63; C115 3.42 3.20 16.00; H116 4.42 3.27 16.47; H117 2.79 2.76 16.78; H118 3.51 2.46 15.20"}, "reactions": [{"sort": "exchange of its Me with the face's N–H", "equation": "N–H* + AlMe₃ → N–AlMe₂* + CH₄", "reacting_bonds": {"where_the_path's_search_began": "at an NH₂ bonded to one Si, with the proton of a neighbour, an NH₂ bonded to one Si", "bonds_to_form": ["H104–C115", "Al106–N97"], "bonds_to_break": ["N103–H104", "Al106–C115"], "pairs_that_the_search_drew_together": ["H99–N103"], "bonds_free_to_break_or_stay": ["N97–H99"]}, "outcome": "One saddle was found on the path. At the path's start a proton had already moved. Driven back in DFT, that crossed a saddle at about -0.97 eV in r²SCAN+rVV10, which isn't clearly above the rest of the path. The product has a lower form, which a learned potential found and DFT relaxed, and the way to it wasn't calculated.", "values": [{"quantity": "barrier, from the bound molecule to the highest saddle", "eV": {"r²SCAN+rVV10": 1.0, "HSE06-D3(BJ)": 1.1, "optB88-vdW": 1.01, "rev-vdW-DF2": 0.96, "ωB97M-V": 1.2}, "agreement": "The slab's 5 methods with dispersion span 0.24 eV, or 24% of r²SCAN+rVV10's value."}, {"quantity": "energy of the highest saddle, from the reactants apart", "eV": {"r²SCAN+rVV10": -0.65, "HSE06-D3(BJ)": -0.69, "optB88-vdW": -0.62, "rev-vdW-DF2": -0.51, "ωB97M-V": -0.46}, "agreement": "The slab's 5 methods with dispersion agree on the sign, and span 0.23 eV, or 35% of r²SCAN+rVV10's value."}, {"quantity": "reaction energy with all the products on the surface, from the reactants apart", "eV": {"r²SCAN+rVV10": -1.63, "HSE06-D3(BJ)": -1.74, "optB88-vdW": -1.69, "rev-vdW-DF2": -1.5, "ωB97M-V": -1.68}, "agreement": "The slab's 5 methods with dispersion agree on the sign, and span 0.24 eV, or 15% of r²SCAN+rVV10's value."}, {"quantity": "reaction energy with the by-product in the gas, from the reactants apart", "eV": {"r²SCAN+rVV10": -1.44, "HSE06-D3(BJ)": -1.53, "optB88-vdW": -1.48, "rev-vdW-DF2": -1.34, "ωB97M-V": -1.47}, "agreement": "The slab's 5 methods with dispersion agree on the sign, and span 0.19 eV, or 13% of r²SCAN+rVV10's value."}, {"quantity": "the same, with the product in its settled form", "eV": {"r²SCAN+rVV10": -2.32, "HSE06-D3(BJ)": -2.37, "optB88-vdW": -2.26, "rev-vdW-DF2": -2.15, "ωB97M-V": -2.29}, "agreement": "The slab's 5 methods with dispersion agree on the sign, and span 0.22 eV, or 9% of r²SCAN+rVV10's value."}, {"quantity": "desorption energy of the by-product, which includes the surface's relaxation afterwards, with no barrier searched for", "eV": {"r²SCAN+rVV10": 0.19, "HSE06-D3(BJ)": 0.21, "optB88-vdW": 0.21, "rev-vdW-DF2": 0.15, "ωB97M-V": 0.2}, "agreement": "The slab's 5 methods with dispersion agree on the sign, and span 0.06 eV, or 32% of r²SCAN+rVV10's value."}], "states": [{"state": "the path's start", "is": "a minimum", "energy_eV": -1.02, "lengths_Å": {"H104–C115": 2.12, "Al106–N97": 1.9, "N103–H104": 1.03, "Al106–C115": 2.03, "H99–N103": 1.05, "N97–H99": 3.11}, "bonded_neighbours_Å": {"N97": "H98 1.02, Si63 1.69, Al106 1.90", "H99": "N103 1.05", "N103": "H105 1.02, H104 1.03, H99 1.05, Si71 1.83", "H104": "N103 1.03", "Al106": "N97 1.90, C107 1.99, C111 2.02, C115 2.03", "C115": "H116 1.10, H117 1.10, H118 1.10, Al106 2.03"}, "bader_charges_e": {"N97": -1.95, "H99": 0.49, "N103": -1.43, "H104": 0.48, "Al106": 2.43, "C115": -0.68, "sum over the atoms from the gas": -0.01}, "gap_eV": {"r²SCAN+rVV10": 3.77, "HSE06-D3(BJ)": 4.53}, "dipole_e_Å": -0.22}, {"state": "the saddle", "is": "a saddle", "energy_eV": -0.65, "lengths_Å": {"H104–C115": 1.42, "Al106–N97": 1.86, "N103–H104": 1.32, "Al106–C115": 2.18, "H99–N103": 1.01, "N97–H99": 2.92}, "angles_deg": {"N103–H104–C115": 156, "Al106–C115–H104": 77, "C115–Al106–N97": 115, "H99–N97–Al106": 90}, "imaginary_wavenumber_per_cm": 1101, "bonded_neighbours_Å": {"N97": "H98 1.02, Si63 1.70, Al106 1.86", "H99": "N103 1.01", "N103": "H99 1.01, H105 1.02, H104 1.32, Si71 1.79", "H104": "N103 1.32", "Al106": "N97 1.86, C107 1.97, C111 1.99, C115 2.18", "C115": "H117 1.09, H118 1.10, H116 1.10, Al106 2.18"}, "bader_charges_e": {"N97": -1.96, "H99": 0.41, "N103": -1.45, "H104": 0.42, "Al106": 2.43, "C115": -0.61}, "gap_eV": {"r²SCAN+rVV10": 3.89, "HSE06-D3(BJ)": 4.62}, "dipole_e_Å": 0.1}, {"state": "the path's end", "is": "a minimum", "energy_eV": -1.63, "lengths_Å": {"H104–C115": 1.09, "Al106–N97": 1.78, "N103–H104": 3.05, "Al106–C115": 3.75, "H99–N103": 1.01, "N97–H99": 4.31}, "bonded_neighbours_Å": {"N97": "H98 1.01, Si63 1.72, Al106 1.78", "H99": "N103 1.01", "N103": "H105 1.01, H99 1.01, Si71 1.73", "H104": "C115 1.09", "Al106": "N97 1.78, C111 1.94, C107 1.96", "C115": "H116 1.09, H118 1.09, H117 1.09, H104 1.09"}, "bader_charges_e": {"N97": -1.98, "H99": 0.38, "N103": -1.54, "H104": 0.01, "Al106": 2.39, "C115": -0.02}, "gap_eV": {"r²SCAN+rVV10": 3.75, "HSE06-D3(BJ)": 4.37}, "dipole_e_Å": 0.42}, {"state": "the surface after the step", "is": "a minimum", "lengths_Å": {"Al106–N97": 1.78, "H99–N103": 1.01, "N97–H99": 4.29}, "bonded_neighbours_Å": {"N97": "H98 1.01, Si63 1.72, Al106 1.78", "H99": "N103 1.01", "N103": "H105 1.01, H99 1.01, Si71 1.73", "Al106": "N97 1.78, C111 1.95, C107 1.96"}, "bader_charges_e": {"N97": -1.98, "H99": 0.38, "N103": -1.53, "Al106": 2.39}, "gap_eV": {"r²SCAN+rVV10": 3.76, "HSE06-D3(BJ)": 4.4}, "band_edges_from_the_vacuum_eV": {"r²SCAN+rVV10": {"highest_filled": -4.67, "lowest_empty": -0.92}, "HSE06-D3(BJ)": {"highest_filled": -5.29, "lowest_empty": -0.89}}, "dipole_e_Å": 0.39}, {"state": "the leaving gas", "is": "a molecule of CH₄", "lengths_Å": {"H104–C115": 1.09}, "bonded_neighbours_Å": {"H104": "C115 1.09", "C115": "H116 1.09, H117 1.09, H118 1.09, H104 1.09"}, "bader_charges_e": {"H104": -0.01, "C115": 0.02}, "homo_lumo_gap_eV": {"r²SCAN+rVV10": 9.74, "HSE06-D3(BJ)": 10.18}}, {"state": "the settled product", "bonded_neighbours_Å": {"N97": "H98 1.01, Si63 1.70, Al106 1.85", "H99": "N103 1.02", "N103": "H105 1.02, H99 1.02, Si71 1.80, Al106 2.05", "Al106": "N97 1.85, N103 2.05, C111 1.97, C107 1.98"}, "bader_charges_e": {"N97": -1.97, "H99": 0.41, "N103": -1.63, "Al106": 2.44}, "gap_eV": {"r²SCAN+rVV10": 3.89, "HSE06-D3(BJ)": 4.6}, "dipole_e_Å": 0.08}], "vibrations_at_its_top": {"method": "r²SCAN+rVV10, harmonic, with imaginary wavenumbers written as negative", "moving_atoms": "C3H13AlN2", "zero_point_energy_less_the_reactants_eV": -0.0, "wavenumbers_per_cm": [3551, 3490, 3465, 3080, 3067, 3062, 3046, 3045, 3038, 2981, 2974, 2971, 1606, 1571, 1534, 1474, 1450, 1446, 1440, 1436, 1302, 1255, 1209, 1186, 1082, 917, 888, 829, 809, 715, 700, 685, 646, 618, 605, 573, 558, 525, 514, 492, 411, 396, 299, 258, 249, 241, 204, 187, 154, 141, 133, 124, 116, 83, 57, 48, -1093]}, "positions_Å": {"the saddle": "Si63 1.43 4.25 12.42; Si71 1.30 1.39 13.17; N97 1.30 4.76 14.04; H98 0.67 5.55 14.16; H99 0.10 2.28 15.02; N103 0.96 1.76 14.88; H104 1.95 2.47 15.36; H105 0.91 0.90 15.43; Al106 2.53 4.71 15.44; C107 1.65 5.33 17.09; H108 2.31 5.29 17.96; H109 0.77 4.73 17.35; H110 1.30 6.36 17.01; C111 4.23 5.65 14.98; H112 3.99 6.70 14.80; H113 4.71 5.28 14.06; H114 4.97 5.62 15.78; C115 3.18 2.71 16.02; H116 3.99 3.39 16.33; H117 2.84 2.27 16.96; H118 3.68 1.93 15.44", "the surface after the step": "Si63 1.43 4.28 12.42; Si71 1.28 1.42 13.23; N97 1.33 5.04 13.97; H98 0.37 5.16 14.25; H99 0.14 1.11 15.23; N103 0.75 1.81 14.83; H105 1.51 1.99 15.48; Al106 2.46 5.99 14.96; C107 1.73 6.96 16.49; H108 2.05 6.46 17.41; H109 0.64 7.01 16.53; H110 2.11 7.98 16.57; C111 4.40 5.80 14.88; H112 4.83 6.70 15.34; H113 4.80 5.70 13.87; H114 4.75 4.95 15.47"}}], "rates": {"about": "Rates are by transition-state theory, from each named method's energies on r²SCAN+rVV10's structures, with a value for each temperature. The spread is the range of the methods' logarithms. rev-vdW-DF2 and optB88-vdW are close kin, so their agreement shows little. Gases are ideal, with their translation, rigid rotation, symmetry number and spin. Calculated vibrations are r²SCAN+rVV10's harmonic ones, of the whole molecule and of the surface's light atoms that it engages. A small imaginary one counts as real, and any under 50 cm⁻¹ is raised to that. Every site is taken to cover 0.2 nm², to match the calculated one, to ignore its neighbours and to trap each molecule that strikes it while it's empty. Desorption follows from that by detailed balance. “At once” marks a constant over kT/h, about 10¹³ s⁻¹, where this theory fails and no spread is given. A reaction's rate is how fast an unreacted site is converted for good, if that were its only reaction. A product can fall back until its by-product leaves, or until a further step uses it up, which is assumed to take a second. Only the time that a site spends unreacted is counted, so a rate can exceed that step's. The rate includes the wait for a molecule, so it can't exceed the collisions, and methods that all reach that limit may still differ on the barrier. Tunnelling, other conformers and a weakly bound molecule's free gliding are left out, so the spread isn't the whole error. These are single steps on an ideal face, and not rates of growth.", "celsius": [150, 250, 350, 450], "gas_pressure_Pa": 10, "log10_collisions_with_a_site_per_second": [4.5, 4.4, 4.4, 4.4], "the_whole_molecule": {"vibrations": "calculated", "entropy_of_adsorption_J_per_mol_K_at_250_C_and_1_bar": -205, "desorption": {"log10_prefactor_per_second_at_250_C": 18.9, "arrhenius_activation_energy_eV_at_250_C": {"r²SCAN+rVV10": 1.53, "rev-vdW-DF2": 1.35, "optB88-vdW": 1.51, "HSE06-D3(BJ)": 1.67, "ωB97M-V": 1.54}, "log10_rate_constant_per_second": {"r²SCAN+rVV10": [0.6, 4.1, 6.5, 8.2], "rev-vdW-DF2": [2.9, 6.0, 8.0, 9.5], "optB88-vdW": [1.0, 4.4, 6.7, 8.4], "HSE06-D3(BJ)": [-1.0, 2.8, 5.4, 7.2], "ωB97M-V": [0.6, 4.1, 6.5, 8.2], "spread": [3.9, 3.2, 2.6, 2.3]}}, "log10_share_of_sites_taken_if_it_did_not_react": {"r²SCAN+rVV10": [0.0, -0.2, -2.1, -3.8], "rev-vdW-DF2": [0.0, -1.5, -3.6, -5.1], "optB88-vdW": [0.0, -0.3, -2.3, -4.0], "HSE06-D3(BJ)": [0.0, 0.0, -1.0, -2.9], "ωB97M-V": [0.0, -0.2, -2.1, -3.8], "spread": [0.0, 1.5, 2.6, 2.2]}}, "reactions": [{"equation": "N–H* + AlMe₃ → N–AlMe₂* + CH₄", "vibrations": "calculated", "over_its_transition_state_from_the_bound_molecule": {"log10_prefactor_per_second_at_250_C": 12.5, "arrhenius_activation_energy_eV_at_250_C": {"r²SCAN+rVV10": 0.89, "rev-vdW-DF2": 0.85, "optB88-vdW": 0.89, "HSE06-D3(BJ)": 0.99, "ωB97M-V": 1.09}, "log10_rate_constant_per_second": {"r²SCAN+rVV10": [1.9, 3.9, 5.3, 6.3], "rev-vdW-DF2": [2.4, 4.3, 5.6, 6.6], "optB88-vdW": [1.9, 3.9, 5.3, 6.3], "HSE06-D3(BJ)": [0.7, 3.0, 4.5, 5.6], "ωB97M-V": [-0.5, 2.0, 3.7, 4.9], "spread": [2.9, 2.3, 1.9, 1.7]}}, "log10_reverse_rate_constant_per_second": {"r²SCAN+rVV10": [0.2, 2.2, 3.5, 4.4], "rev-vdW-DF2": [0.1, 2.0, 3.4, 4.3], "optB88-vdW": [-0.8, 1.3, 2.8, 3.8], "HSE06-D3(BJ)": [-0.6, 1.5, 2.9, 3.9], "ωB97M-V": [-2.6, -0.1, 1.5, 2.8], "spread": [2.8, 2.3, 2.0, 1.6]}, "desorption_of_its_by_product": {"log10_prefactor_per_second_at_250_C": 13.5, "arrhenius_activation_energy_eV_at_250_C": {"r²SCAN+rVV10": 0.08, "optB88-vdW": 0.1, "HSE06-D3(BJ)": 0.1, "ωB97M-V": 0.09}, "log10_rate_constant_per_second": {"r²SCAN+rVV10": [12.5, 12.7, 12.9, 12.9], "rev-vdW-DF2": ["at once", "at once", "at once", 13.2], "optB88-vdW": [12.3, 12.5, 12.7, 12.8], "HSE06-D3(BJ)": [12.3, 12.6, 12.7, 12.8], "ωB97M-V": [12.4, 12.6, 12.8, 12.8], "spread": [null, null, null, 0.4]}}, "log10_chance_that_a_colliding_molecule_reacts_before_it_leaves": {"r²SCAN+rVV10": [0.0, -0.4, -1.2, -1.9], "rev-vdW-DF2": [-0.6, -1.6, -2.4, -2.9], "optB88-vdW": [-0.1, -0.6, -1.5, -2.1], "HSE06-D3(BJ)": [0.0, -0.2, -0.9, -1.6], "ωB97M-V": [-1.1, -2.1, -2.8, -3.2], "spread": [1.1, 1.9, 1.9, 1.6]}, "log10_rate_per_site_per_second": {"r²SCAN+rVV10": [1.9, 3.7, 3.2, 2.5], "rev-vdW-DF2": [2.4, 2.8, 2.0, 1.5], "optB88-vdW": [1.9, 3.5, 2.9, 2.3], "HSE06-D3(BJ)": [0.7, 2.9, 3.4, 2.7], "ωB97M-V": [-0.5, 1.9, 1.6, 1.1], "spread": [2.9, 1.8, 1.8, 1.6]}}]}, "run_times": ["placing of the adsorbate's starts, by geometry alone: 4 s on 4 vCPUs (Intel Xeon).", "relaxations with a learned potential, and not DFT, 2 runs (118 atoms): 2 to 55 s each on one shared H100.", "anneals by molecular dynamics, and relaxations with a learned potential, and not DFT, 2 runs (113 to 118 atoms): 19 to 32 s each on one shared H100.", "search for poses with the learned potential PET-MAD-S 1.6.0 and D3 (118 atoms): 1,125 s on 16 vCPUs (AMD EPYC).", "r²SCAN+rVV10 relaxation, with the learned potential PET-MAD choosing the steps, 11 runs (105 to 118 atoms): 33 to 164 s each on 16 vCPUs (AMD EPYC, Intel Xeon).", "r²SCAN+rVV10 single point, with a search for lower electronic states, 9 runs (105 to 118 atoms): 37 to 360 s each on 16 vCPUs (AMD EPYC, Intel Xeon).", "r²SCAN+rVV10 relaxation of a molecule in the DFT code, with the learned potential PET-MAD choosing the steps, 2 runs (5 to 13 atoms): 24 to 27 s each on 8 vCPUs (AMD EPYC, Intel Xeon).", "r²SCAN+rVV10 single point of a molecule in the DFT code, with a search for lower electronic states, 2 runs (5 to 13 atoms): 30 to 45 s each on 8 vCPUs (AMD EPYC, Intel Xeon).", "search for the step's paths with the learned potential PET-MAD and D3(BJ) (118 atoms): 3,354 s on 32 vCPUs (Intel Xeon).", "first guesses at the step's saddles with the learned potential PET-MAD and D3(BJ) (118 atoms): 484 s on 16 vCPUs (AMD EPYC).", "searches for saddles and their ends with a learned potential, and not DFT, 3 runs (118 atoms): 35 to 152 s each on one shared H100.", "turning groups about their bonds, with no energies: 2 s on 4 vCPUs (Intel Xeon).", "checks of the proposed structures with the learned potential PET-MAD and D3(BJ) (118 atoms): 584 s on 8 vCPUs (AMD EPYC).", "r²SCAN+rVV10 search for saddles and their ends in the DFT code, with the learned potential PET-MAD choosing the steps (118 atoms): 1,084 s on 32 vCPUs (Intel Xeon).", "rev-vdW-DF2 single point, with a search for lower electronic states, 3 runs (105 to 118 atoms): 24 to 57 s each on 16 vCPUs (AMD EPYC, Intel Xeon).", "optB88-vdW single point, with a search for lower electronic states, 3 runs (105 to 118 atoms): 27 to 64 s each on 16 vCPUs (AMD EPYC, Intel Xeon).", "HSE06-D3(BJ) single point, with a search for lower electronic states, 2 runs (113 to 118 atoms): 14 to 15 s each on one H100.", "ωB97M-V single point, with a search for lower electronic states, 2 runs (113 to 118 atoms): 27 s each on one H100.", "rev-vdW-DF2 single point of a molecule in the DFT code, with a search for lower electronic states, 2 runs (5 to 13 atoms): 16 to 39 s each on 8 vCPUs (AMD EPYC, Intel Xeon).", "optB88-vdW single point of a molecule in the DFT code, with a search for lower electronic states, 2 runs (5 to 13 atoms): 21 to 45 s each on 8 vCPUs (AMD EPYC, Intel Xeon).", "HSE06-D3(BJ) single point of a molecule in the DFT code, with a search for lower electronic states, 2 runs (5 to 13 atoms): 27 to 49 s each on 8 vCPUs (AMD EPYC, Intel Xeon).", "ωB97M-V single point of a molecule in the DFT code, with a search for lower electronic states, 2 runs (5 to 13 atoms): 79 to 114 s each on 8 vCPUs (AMD EPYC, Intel Xeon).", "HSE06-D3(BJ) single point, with a search for lower electronic states (105 atoms): 12 s on one H200.", "ωB97M-V single point, with a search for lower electronic states (105 atoms): 26 s on one H200.", "rev-vdW-DF2 single points on 4 structures in the DFT code, with a search for lower electronic states (118 atoms): 149 s on 16 vCPUs (AMD EPYC).", "optB88-vdW single points on 4 structures in the DFT code, with a search for lower electronic states (118 atoms): 285 s on 16 vCPUs (Intel Xeon).", "HSE06-D3(BJ) single points on 4 structures in the DFT code, with a search for lower electronic states (118 atoms): 694 s on 16 vCPUs (Intel Xeon).", "ωB97M-V single points on 4 structures in the DFT code, with a search for lower electronic states (118 atoms): 107 s on one H100.", "r²SCAN+rVV10 force constants by finite differences in the DFT code, 12 runs (105 to 118 atoms): 129 to 649 s each on 16 vCPUs (AMD EPYC, Intel Xeon).", "r²SCAN+rVV10 force constants by finite differences in the DFT code, 2 runs (5 to 13 atoms): 141 to 351 s each on 8 vCPUs (AMD EPYC, Intel Xeon).", "r²SCAN+rVV10 search for saddles and their ends in the DFT code, with the learned potential PET-MAD choosing the steps, 2 runs (118 atoms): 775 to 1,458 s each on 16 vCPUs (Intel Xeon)."]}